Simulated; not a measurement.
{"formula": "La2Ir3ZnAl4", "space_group": "P-4m2", "property": "Mössbauer parameters", "of": {"nucleus": "193Ir"}, "method": {"name": "r²SCAN", "program": "dft", "known_error": "These runs use's own PAW data, which differ from the ground state's."}, "notes": ["Spin–orbit coupling is left out, which can move the gradients at and beside Ir. In our tests it moved some heavy elements' by next to nothing, and Bi's in Bi₂Se₃ by over half."], "structure": {"cell": {"a": 4.225, "c": 10.699}, "sites": [["La", "2g", 0, 0.5, 0.252], ["Ir", "1a", 0, 0, 0], ["Ir", "2g", 0, 0.5, 0.6324], ["Zn", "1b", 0.5, 0.5, 0], ["Al", "1c", 0.5, 0.5, 0.5], ["Al", "1d", 0, 0, 0.5], ["Al", "2g", 0, 0.5, 0.8723]], "relaxed_in": "r²SCAN", "starting_structure": "a calculated one from the Alexandria database"}, "values": {"sites": {"Ir1": {"isomer_shift_mm_per_s": 0.88, "quadrupole_splitting_mm_per_s": -1.46, "Vzz_1e21_V_per_m2": -9.49, "asymmetry": 0, "Vzz_axis": "along c"}, "Ir2": {"isomer_shift_mm_per_s": 1.68, "quadrupole_splitting_mm_per_s": -2.46, "Vzz_1e21_V_per_m2": -15.9, "asymmetry": 0.12, "Vzz_axis": "along c (towards a neighbouring Al)"}}, "mean_isomer_shift_mm_per_s": 1.41}, "ground_state": {"method": "r²SCAN", "program": "dft", "energy_above_hull_meV_per_atom": 69, "magnetic_order": "none"}, "notes_on_the_results": {"notes": ["The parameters are for atoms at rest. Velocities are for the γ ray of 73 keV. The splitting has the sign of eQVzz, for the ground level's tabulated quadrupole moment Q of +751 mb (Stone, IAEA, INDC(NDS)-0833, 2021). A site's number counts its element's sites in the structure's order.", "By Löwdin's projections in the DFT code, Ir1's d orbitals hold 8.24 electrons, and dxy + dx²−y² − (dxz + dyz)/2 − dz² is −0.10, with z along the axis of Vzz; Ir2's d orbitals hold 8.24 electrons, and dxy + dx²−y² − (dxz + dyz)/2 − dz² is +0.01, with z along the axis of Vzz. These counts move charge from anions to cations, so they compare only between sites with like neighbours, and to about 0.03 electron. A positive imbalance makes Vzz more positive, but uneven p orbitals, which aren't counted, often outweigh it.", "The isomer shift is against Ir metal, from the density at the nucleus by a straight line that is fitted to the measured shifts of 7 sites. So few sites make the known error itself unsure, and five of them are complex ions, which we calculated in salts of our own choice."]}, "run_times": {"this_property": ["r²SCAN single point with electric field gradients (10 atoms, 2,000 k-points): 83 s on 4 vCPUs (Intel Xeon).", "r²SCAN single point with electric field gradients on a coarser k-mesh as a check (10 atoms, 968 k-points): 44 s on 4 vCPUs (Intel Xeon).", "r²SCAN single point (10 atoms, 432 k-points): 28 s on 4 vCPUs (AMD EPYC).", "Together these used 10 vCPU-minutes."]}}